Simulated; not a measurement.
{"formula": "V2Mn", "space_group": "Cmcm", "property": "magnetic ordering temperature, exchange couplings and magnons", "method": {"name": "r²SCAN linear response, with a classical Monte Carlo", "program": "The DFT code and UppASD 6.0.2"}, "notes": ["The spins are turned slightly, with all the electrons free to relax, and the energy is mapped on E = −Σ J e·e over pairs of unit vectors, so a positive J favours parallel spins.", "The Curie–Weiss temperature is much rougher than an ordering temperature, and can have the wrong sign where couplings compete.", "A coupling's neighbours are the number of such pairs that an atom of its first site has, on average.", "An element's sites are numbered as they come in the structure.", "The remaining notes are on the crystal's structure and ground state.", "r²SCAN can give a metal moments that are too large, or that the real one lacks, and can choose the wrong order."], "values": {"curie_temperature_K": null, "mean_field_temperature_K": null, "curie_weiss_temperature_K": -4740, "model_keeps_the_order": true, "magnon_bandwidth_meV": 794, "mean_spins_with_what_they_induce_μB": {"V1": 1.46, "V2": 0.35, "Mn": 1.69}, "chief_couplings": [{"pair": "V1–Mn", "distance_Å": 2.51, "neighbours": 4, "spins": "opposed", "J_meV": -117.8}, {"pair": "V1–Mn", "distance_Å": 2.53, "neighbours": 2, "spins": "opposed", "J_meV": -104.9}, {"pair": "V1–Mn", "distance_Å": 4.84, "neighbours": 6, "spins": "opposed", "J_meV": -8.3}, {"pair": "V2–V2", "distance_Å": 2.51, "neighbours": 4, "spins": "parallel", "J_meV": -5.3}, {"pair": "V2–Mn", "distance_Å": 2.56, "neighbours": 2, "spins": "opposed", "J_meV": -25.0}, {"pair": "V1–V2", "distance_Å": 2.61, "neighbours": 2, "spins": "parallel", "J_meV": -10.8}, {"pair": "Mn–Mn", "distance_Å": 2.9, "neighbours": 2, "spins": "parallel", "J_meV": -21.1}, {"pair": "Mn–Mn", "distance_Å": 2.92, "neighbours": 2, "spins": "parallel", "J_meV": -23.5}, {"pair": "Mn–Mn", "distance_Å": 4.12, "neighbours": 4, "spins": "parallel", "J_meV": -22.0}, {"pair": "V1–V1", "distance_Å": 2.91, "neighbours": 4, "spins": "parallel", "J_meV": -29.3}]}, "structure": {"cell": {"a": 2.92, "b": 12.689, "c": 4.078}, "sites": [["V", "4c", 0, 0.0818, 0.25], ["V", "4c", 0, 0.7525, 0.25], ["Mn", "4c", 0, 0.4185, 0.25]], "relaxed_in": "r²SCAN", "starting_structure": "a calculated one from the Alexandria database"}, "ground_state": {"method": "r²SCAN", "program": "dft", "energy_above_hull_meV_per_atom": null, "magnetic_order": "ferrimagnetic", "kind_of_order_is_decided_in_this_method": false}, "notes_on_the_results": {"notes": ["In this calculation it is a metal.", "All of one atom's couplings add up to: V1 +572, V2 +26.2, Mn +559 meV. In such a sum each counts as positive where it favours this order. The model fades them out between 12 and 24 Å, and each sum is of the faded ones, though the chief couplings are given whole. In the model, parallel spins lie 660 meV per spin above this order, with the structure held.", "In the model this order is stable against every small turn, so no spiral, canting or other order lies lower.", "In a classical Monte Carlo (UppASD) it orders at 1350 K, against 2110 K in mean field. Near its ordering temperature its more weakly coupled spins have lost most of their order, which loosens the ties among the rest. So that temperature is from a second Monte Carlo, on a larger sample that is shaped for the stiffness left there. It is only an estimate, and may be the temperature at which the order spreads across one of that sample's layers. In one direction its order has next to no stiffness, since its layers or chains are hardly coupled or since couplings cancel, and a lone layer or chain of such spins never quite orders. So the Monte Carlo's figure is only an estimate: the temperature at which the order spreads across the finite sample that was simulated, or across one of its layers. Whether and where the real crystal orders would depend on its anisotropy and on quantum fluctuations, which are left out. Couplings that oppose this order cancel 43% of those that favour it. The Monte Carlo's figure is sensitive to errors in that share. In a ferrimagnet the Curie–Weiss temperature describes only the susceptibility far above the transition, and says little about the transition itself. But the spins that order there have next to no net moment, which lies on others that would order lower, so that is no Curie temperature.", "The magnons are from linear spin-wave theory without anisotropy, and the long waves' energy doesn't go as the square of their wavevector, so no stiffness is given for them. The higher magnons would be broadened by the electrons' spin flips.", "The response is on a k-mesh of 1,296 points, with a smearing of 0.1 eV.", "A metal's distant couplings converge slowly. In our test on 142 metals of up to 16 atoms, by the force theorem, a k-mesh 1.5 times as fine, with the couplings faded out by 36 Å, changed the mean-field temperature by a median 1%. It changed those stiffnesses and magnon speeds that we would give as values by a median 3%, and one in ten by over 14%, and it reversed the order's stability against small turns in 9 of the metals.", "The remaining notes are on the crystal's structure and ground state.", "The energy above the hull isn't given, since it didn't pass our checks."]}, "run_times": {"this_property": ["r²SCAN single point (6 atoms, 216 k-points, spin-polarised, light settings): 9 s on 4 vCPUs (Intel Xeon).", "r²SCAN single point with exchange couplings (6 atoms, 1,296 k-points, spin-polarised): 12 min on 8 vCPUs (Intel Xeon).", "UppASD, classical Heisenberg Monte Carlo temperature scan with the model's ground state and spin waves (6 spins and 13,768 couplings per cell, supercells of some thousands of spins): 28 min on 4 vCPUs (AMD EPYC).", "UppASD, classical Heisenberg Monte Carlo temperature scan on a larger sample (a supercell of some tens of thousands of spins): 39 min on 16 vCPUs (AMD EPYC).", "Together these used 14 vCPU-hours."]}}